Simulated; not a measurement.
{"defect": "O in place of N", "place": "4.2 Å inside the electrode from interface 1", "stack": "amorphous Ta₂O₅ between TiN(001) electrodes", "series": ["O in place of N, in a stack of amorphous Ta₂O₅ between TiN(001) electrodes, by its depth"], "model": "The clean cell has 270 atoms and an area of 116 Å², with sides of 10.8 and 10.8 Å. It repeats the electrode and the oxide with no vacuum, so it's a shorted capacitor with two interfaces, whose outer planes of metal are 18.3 Å apart. The electrode is 5 atomic planes of rock-salt TiN(001). It has r²SCAN's lattice. The oxide has its exact formula, with no further oxygen for the electrode. So thin a glass lies partly in layers along the electrodes. The learned potential PET-MAD melted the oxide and cooled it over 19 ps to its bulk's density, with springs that kept the electrode whole and the layers from mixing. r²SCAN took the lowest of 3 such stacks, tried 28 local disturbances on it (none of the last round lowered it by over 0.06 eV), and relaxed its atoms and period. It is one model, and a real interface has many structures. A barrier comes from a straight line through the oxide's inner potentials, extended towards the metal, though in a glass they can bend. ", "method": "Plane-wave PAW DFT, with waves that fade out about a cutoff of 510 eV and end at 561, a shifted 2×2×1 k-mesh and 0.2 eV of Gaussian smearing, extrapolated to none. The meta-GGA r²SCAN relaxed all the atoms. The screened hybrid HSE06, the meta-GGA LAK and the GGA PBEsol are single points on its structures. Each functional's last run had a search for lower electronic states, and a free spin unless a note says otherwise. A hybrid gives the oxide the widest gap of these, and is the least suited to the metal. The learned potential PET-MAD relaxed 11 starts at this site. r²SCAN relaxed 1 of the resulting forms. Before r²SCAN's lowest form was chosen, another learned potential relaxed 64 distortions of the best so far, which gave no new form to try. The lattice is the clean stack's. Every formation energy includes r²SCAN's step to a 4×4×1 mesh, which is +0.02 eV. The oxide's band edges are its bulk's in the same functional, lined up by the potential at its inner atoms. A glass's lie in the tails of its bands. The cell is neutral, so any charge on the defect comes from the electrodes, whose Fermi level sets it. Every value is for this cell's 8.6 × 10¹³ defects per cm², with no correction to a lone defect. Inside the oxide that density favours smaller charges, lowers a positive defect's levels and raises a negative one's. No value has vibrations or temperature.", "known_errors": "Against 10 measured barriers for electrons, in stacks with stoichiometric interfaces, HSE06 was 1.34 eV off on average (42% of their size), mostly too low. That failed our check, as it did no better between like cases than predicting no change. Against 8 measured barriers for electrons, in stacks with oxidised interfaces, HSE06 was 0.80 eV off on average (25% of their size), mostly too low. That failed our check, as it did no better between like cases than predicting no change. A defect's shift of the barrier had the measured sign in 9 of 9 cases in HSE06, as a median over sites, though 7 of those medians were under 0.1 eV. No formation energy or size of a shift was checked. Where this model's barriers differ from a real gate's, a defect inside the oxide can take another charge there, and its energy differs by about its charge times that. In r²SCAN, doubling the cell's area (at one k-point) lowered the formation energies of charged defects inside the oxide by 0.07 to 0.21 eV in HfO₂ (four cases, averaging 3.5% of their mean size) and by 0.4 to 0.5 eV in SiO₂ (three, 23%). It moved two in amorphous Al₂O₃ by −0.1 and +0.7 eV, the second of which had rebuilt the small cell's glass, and two at an interface by up to 0.06 eV. A harder search, from other random starts, agreed within 0.02 eV in 22 of 23 sampled cases, and lowered one O vacancy in a glass by 1.4 eV (23%). Both used only PET-MAD. Further starts from another learned potential lowered 5 of 50 cases by over 0.1 eV, by a median of 0.4 eV (19%) and up to 4.8, and the method says whether this case had those. No search annealed, so a lower form can still be missed, above all in a glass.", "notes": ["In HSE06, LAK, r²SCAN and PBEsol the oxide's inner atoms hold a little charge at the Fermi level, in the tails of the electrode's states or in states of their own."], "conventions": "A formation energy exchanges atoms with O₂ molecules and N₂ molecules. Edges and peaks count from the Fermi level, and the near atoms' places from the defect, with z rising through the oxide from interface 1 to 2. The barrier runs from the Fermi level to the oxide's conduction edge. The bands' shift fades towards a far electrode because the two are shorted. The barrier's shift follows that of the bands back to the nearer interface, and a positive one raises the electrode's effective work function.", "the_site_in_the_clean_stack_in_r²SCAN": [{"atom": "N55", "bonds_angstrom": ["Ti 2.11", "Ti 2.12", "Ti 2.12", "Ti 2.12", "Ti 2.14", "Ti 2.15"], "bader_charge": -1.82}], "formation_energy_eV": {"HSE06": -1.6, "LAK": -1.79, "r²SCAN": -1.76, "PBEsol": -1.66}, "electron_barrier_of_the_clean_interface_eV": {"HSE06": 0.53, "LAK": 0.4, "r²SCAN": 0.38, "PBEsol": 0.34}, "shift_of_that_barrier_eV": {"HSE06": 0.04, "LAK": 0.02, "r²SCAN": 0.02, "PBEsol": 0.01}, "agreement_of_the_functionals": {"formation_energy": "the same sign in all, with a spread of 0.19 eV, or 11% of its mean size", "shift_of_the_barrier": "within 0.02 eV of zero in some, with a spread of 0.03 eV"}, "relaxed_structure": {"r²SCAN": {"bonds_angstrom": {"O271": {"Ti66": 2.19, "Ti57": 2.2, "Ti65": 2.21, "Ti58": 2.21, "Ti35": 2.22, "Ti87": 2.24}}, "largest_move_of_a_host_atom_angstrom": {"within 5 Å": 0.11, "beyond": 0.02}, "near_atoms_angstrom": {"O271": [0.0, 0.0, 0.0], "Ti66": [-2.15, -0.42, 0.0], "Ti57": [2.16, 0.42, -0.04], "Ti65": [0.42, -2.17, -0.04], "Ti58": [-0.44, 2.17, -0.07], "Ti35": [0.01, 0.0, -2.22], "Ti87": [0.0, 0.01, 2.24], "N80": [-0.41, 2.06, 2.07], "N84": [-2.07, -0.41, 2.07], "N83": [0.4, -2.07, 2.09], "N79": [2.07, 0.41, 2.09], "N56": [-2.48, 1.65, -0.07], "N53": [1.65, 2.48, -0.03], "N61": [-1.65, -2.49, -0.06], "N54": [2.49, -1.66, -0.04], "N28": [-0.4, 2.07, -2.14], "N32": [-2.06, -0.42, -2.15]}}}, "electrons": {"HSE06": {"oxide_edges_nearest_the_defect_in_the_clean_stack_eV": {"valence": -4.25, "conduction": 0.53}, "bader_charges": {"O271": -1.49, "Ti66": 1.88, "Ti57": 1.86, "Ti65": 1.86, "Ti58": 1.9, "Ti35": 1.89, "Ti87": 1.82}, "their_changes_from_the_clean_stack": {"Ti66": -0.01, "Ti57": -0.01, "Ti65": 0.0, "Ti58": 0.0, "Ti35": 0.0, "Ti87": -0.02}, "spin_on_the_near_atoms_muB": 0.0, "shift_of_the_oxide's_bands_eV_by_distance_from_that_interface": {"4 Å": 0.03, "7 Å": 0.03, "9 Å": 0.03, "11 Å": 0.02, "14 Å": 0.02}}, "LAK": {"oxide_edges_nearest_the_defect_in_the_clean_stack_eV": {"valence": -3.52, "conduction": 0.4}, "bader_charges": {"O271": -1.48, "Ti66": 1.9, "Ti57": 1.88, "Ti65": 1.88, "Ti58": 1.92, "Ti35": 1.91, "Ti87": 1.84}, "their_changes_from_the_clean_stack": {"Ti66": -0.01, "Ti57": -0.01, "Ti65": -0.01, "Ti58": -0.01, "Ti35": -0.01, "Ti87": -0.02}, "spin_on_the_near_atoms_muB": 0.0, "shift_of_the_oxide's_bands_eV_by_distance_from_that_interface": {"4 Å": 0.01, "7 Å": 0.02, "9 Å": 0.02, "11 Å": 0.01, "14 Å": 0.01}}, "r²SCAN": {"oxide_edges_nearest_the_defect_in_the_clean_stack_eV": {"valence": -3.34, "conduction": 0.38}, "bader_charges": {"O271": -1.46, "Ti66": 1.83, "Ti57": 1.81, "Ti65": 1.82, "Ti58": 1.85, "Ti35": 1.84, "Ti87": 1.78}, "their_changes_from_the_clean_stack": {"Ti66": -0.01, "Ti57": -0.01, "Ti65": -0.01, "Ti58": -0.01, "Ti35": 0.0, "Ti87": -0.02}, "spin_on_the_near_atoms_muB": 0.0, "shift_of_the_oxide's_bands_eV_by_distance_from_that_interface": {"4 Å": 0.01, "7 Å": 0.01, "9 Å": 0.02, "11 Å": 0.01, "14 Å": 0.01}}, "PBEsol": {"oxide_edges_nearest_the_defect_in_the_clean_stack_eV": {"valence": -2.92, "conduction": 0.34}, "bader_charges": {"O271": -1.4, "Ti66": 1.74, "Ti57": 1.72, "Ti65": 1.72, "Ti58": 1.75, "Ti35": 1.74, "Ti87": 1.69}, "their_changes_from_the_clean_stack": {"Ti66": 0.0, "Ti57": -0.01, "Ti65": 0.0, "Ti58": 0.0, "Ti35": 0.0, "Ti87": -0.01}, "spin_on_the_near_atoms_muB": 0.0, "shift_of_the_oxide's_bands_eV_by_distance_from_that_interface": {"4 Å": 0.01, "7 Å": 0.01, "9 Å": 0.01, "11 Å": 0.01, "14 Å": 0.01}}}, "run_times": ["search of the defect's forms with the learned potential PET-MAD (270 atoms): 127 s on 16 vCPUs (Intel Xeon).", "relaxation with r²SCAN, 2 runs (270 atoms): 133 to 1,037 s each on 16 vCPUs (AMD EPYC, Intel Xeon).", "single point with r²SCAN, 4 runs (270 atoms): 274 to 977 s each on 32 vCPUs (AMD EPYC, AMD EPYC 9755).", "relaxations with a learned potential, and not DFT (270 atoms): 8 s on one shared H100.", "single point with HSE06 (270 atoms): 236 s on one H200.", "single point with HSE06 (270 atoms): 291 s on one H100.", "single point with LAK, 2 runs (270 atoms): 605 to 1,804 s each on 32 vCPUs (AMD EPYC, Intel Xeon).", "single point with PBEsol, 2 runs (270 atoms): 385 to 1,092 s each on 32 vCPUs (AMD EPYC, Intel Xeon)."]}